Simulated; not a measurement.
{"title": "First ligand exchange, on hydroxylated α-Al₂O₃(0001), with 15.3 bridging OH per nm²: Si₂Cl₆ binds at O–H and loses Cl as HCl", "sort": "first ligand exchange", "process": "Steps of this sort occur in a precursor's half-cycle of atomic layer deposition. These molecules and this surface are one of many combinations that were calculated for comparison, and need not be a working process.", "equation": "O–H* + Si₂Cl₆ → O–Si(SiCl₃)Cl₂* + HCl", "notation": "A star marks what is bound to the surface. SiCl₃ is trichlorosilyl.", "surface": "hydroxylated α-Al₂O₃(0001), with 15.3 bridging OH per nm²", "molecules": ["Si₂Cl₆, hexachlorodisilane (HCDS)", "HCl, hydrogen chloride"], "series": [{"series": "on several surfaces: Si₂Cl₆ binds at X–H and loses Cl as HCl", "what_changes": "the surface", "here": "hydroxylated α-Al₂O₃(0001), with 15.3 bridging OH per nm²"}, {"series": "on hydroxylated α-Al₂O₃(0001), with 15.3 bridging OH per nm²: a precursor of Si binds at O–H and loses Cl as HCl", "what_changes": "the rest of the precursor", "here": "Si₂Cl₆"}, {"series": "on hydroxylated α-Al₂O₃(0001), with 15.3 bridging OH per nm²: Si₂Cl₆ loses one Cl after another, the first as it arrives from the gas", "what_changes": "the number of ligands already lost", "here": 0}], "method": {"slab": "The slab was cut from the bulk crystal, with 4 Al–O₃–Al layers, of which the lowest is held. Each outer Al was replaced by three H. Its back is bare and relaxed. The cell has r²SCAN+rVV10's own lattice constants. For this record DFT relaxed all but the 35 held atoms of the slab's 154 (Al₄₉H₂₁O₈₄), in a periodic cell of 12.58 by 12.58 Å at 120° (1.37 nm²) that is 27.5 Å high.", "dft": "Plane-wave PAW DFT in our DFT code, with a cutoff of 540 eV (around which the plane waves fade out), the Γ point alone, Gaussian smearing of 0.01 eV and a dipole correction. Each gas is one molecule in a box, at the same cutoff. Structures were converged on r²SCAN+rVV10's own forces, to 0.03 eV/Å unless a doubt says otherwise, by our optimiser, in which a learned potential only chooses the next point. Each energy is then a single point with a search for lower electronic states, magnetic ones included. The values in HSE06-D3(BJ), rev-vdW-DF2, RPBE and ωB97M-V are such single points on r²SCAN+rVV10's structures, and not those methods' own minima or saddles. RPBE has no dispersion term, so can put a state that dispersion binds, as it does a large adsorbed molecule, far too high.", "search": "Paths were searched with the potential PET-MAD (PET-MAD-S 1.6, learned from r²SCAN without spin), with D3(BJ) added. From 18 choices of reacting atoms it relaxed 214 poses with the bonds half made, tried to climb from 32 of them to saddles, and drove the bonds from 20 other starts, and found 38 paths, repeats included. The choices were of these sorts: at an OH bonded to two Al, with that group's own hydrogen; at an OH bonded to two Al, with the proton of a neighbour, an OH bonded to two Al. A second learned potential made 172 further searches for saddles and relaxed 200 poses of the adsorbed gas. The path that is given began as the second potential's proposal. 8 of the lowest paths were then tried in DFT. The record gives one that runs downhill from the gas if there is one, and otherwise the lowest, preferring those without side reactions. Each saddle has a negative curvature in DFT, and was followed down on both sides. A lower path, or another reaction altogether, may exist. Any barrier between the gas and the path's start wasn't searched for in DFT.", "zero_point_terms": "They are harmonic, from the vibrations of 16 atoms at and around the reacting bonds, with all the others held. Each is for r²SCAN+rVV10's own states, and needn't suit a method whose value is between others.", "warnings": "The optimiser's points go through the program's interface for dynamics, which can warn of a trajectory's energy whenever the search jumps to an unrelated structure. A real change of electronic state at a given structure shows against its single point, and is then listed as a doubt."}, "known_errors": ["This sort of step missed our check against measurements. Against 4 measured apparent activation energies, of silanes with silica's OH and of water with Al–CH₃, with zero-point terms added, r²SCAN+rVV10 was off by 0.27 eV on average (31% of their mean size), and too low in 2. On the same structures the error was 0.26 eV (30%) in HSE06-D3(BJ), 0.28 eV (33%) in rev-vdW-DF2, 0.48 eV (56%) in RPBE. Of 5 differences over 0.3 eV between those cases, r²SCAN+rVV10 had the right sign in 3, and was off by 0.45 eV (55%) on average. One reference was measured in supercritical CO₂, and one is our slope through two measured rates. No barrier of a metal precursor, or on a nitride, was checked. As a rough test of energies, one molecule's ligand exchanges in r²SCAN+rVV10 released this share of a whole cycle's measured heat, which includes the film's condensation: 72% for Al₂O₃.", "In 97 random steps of this kind, searched with one potential, a second search with twice the tries found a path more than 0.1 eV lower, or one with no barrier, in 16, where barriers averaged 0.9 eV. Three slower ones hadn't ended, and neither search can find a mechanism that wasn't among its routes.", "On our structures, mostly of non-metals, VASP's single points repeated 133 of r²SCAN+rVV10's barriers to 0.008 eV on average (1% of their mean size), and 159 reaction energies to 0.012 eV (1%). A finer k-mesh moved such values by under 0.01 eV on average (under 1%), and by 0.17 eV at most.", "Energies are electronic ones, extrapolated to no smearing, with no zero-point, thermal or entropy terms and no spin–orbit coupling. They hold for this slab and coverage, and the slab's size wasn't varied for this case."], "doubts": ["Some of these results are doubtful; see the notes after them."], "reacting_bonds": {"site_and_mechanism": "at an OH bonded to two Al, with the proton of a neighbour, an OH bonded to two Al", "bonds_to_form": ["H144–Cl160", "Si155–O128"], "bonds_to_break": ["O124–H144", "Si155–Cl160"], "pairs_that_the_search_drew_together": ["H151–O124"], "bonds_free_to_break_or_stay": ["O128–H151"]}, "outcome": "4 saddles were found on the path.", "values": [{"quantity": "barrier", "definition": "The energy of saddle 1 less that of the adsorbed complex. It's the path's largest rise from a minimum to a later saddle. The path itself starts 0.10 eV above the latter, and no barrier between those two was calculated. The barrier leaves out saddle 4, since intermediate 4 already has the bonding of the path's end, but for which of some like atoms is which. In RPBE, another of the path's saddles or minima gives a larger value, which is the one given.", "eV": {"r²SCAN+rVV10": 0.75, "HSE06-D3(BJ)": 0.78, "rev-vdW-DF2": 0.7, "RPBE": 1.08, "ωB97M-V": 0.77}, "agreement": "The slab's 4 methods with dispersion span 0.08 eV, or 11% of r²SCAN+rVV10's value.", "zero_point_term_to_add_eV": {"r²SCAN+rVV10": -0.03}}, {"quantity": "saddle's energy from the gas", "definition": "The energy of saddle 1 less that of the reactants apart. It's negative where the saddle lies below the gas's level. In RPBE, another of the path's saddles or minima gives a larger value, which is the one given.", "eV": {"r²SCAN+rVV10": 0.17, "HSE06-D3(BJ)": 0.02, "rev-vdW-DF2": 0.2, "RPBE": 1.49, "ωB97M-V": 0.12}, "agreement": "The slab's 4 methods with dispersion agree on the sign, and span 0.18 eV, or 106% of r²SCAN+rVV10's value. RPBE, without dispersion, has the same sign as r²SCAN+rVV10.", "zero_point_term_to_add_eV": {"r²SCAN+rVV10": -0.01}}, {"quantity": "reverse barrier, with further reactions", "definition": "The energy of saddle 1 less that of the path's end. It's the largest such rise on the way back from the path's end. In RPBE, another of the path's saddles or minima gives a larger value, which is the one given. It isn't that of the equation as written, since other bonds have changed too (in the path's end, O131–H144 formed, and H144–Cl160 parted).", "eV": {"r²SCAN+rVV10": 1.44, "HSE06-D3(BJ)": 1.54, "rev-vdW-DF2": 1.33, "RPBE": 0.79, "ωB97M-V": 1.4}, "agreement": "The slab's 4 methods with dispersion span 0.21 eV, or 15% of r²SCAN+rVV10's value.", "zero_point_term_to_add_eV": {"r²SCAN+rVV10": 0.05}}, {"quantity": "largest rise", "definition": "Each method's own largest rise from one state to a later one, between the reactants and the products, among the states that it calculated, but for saddle 4. In r²SCAN+rVV10 it's from the adsorbed complex to saddle 1.", "eV": {"r²SCAN+rVV10": 0.75, "HSE06-D3(BJ)": 0.78, "rev-vdW-DF2": 0.7, "RPBE": 1.49, "ωB97M-V": 0.77}, "agreement": "The slab's 4 methods with dispersion span 0.08 eV, or 11% of r²SCAN+rVV10's value.", "zero_point_term_to_add_eV": {"r²SCAN+rVV10": -0.03}}, {"quantity": "adsorption energy", "definition": "The energy of intermediate 2 less that of the reactants apart. It's negative where the gas binds. In that state O128–Si155 formed already, though none of the step's bonds has parted. The value includes a change of the surface's own, in which Al100–O128 parted. But that state lies past the path's highest saddle, so it isn't the one in which the gas first binds. Only places near the reacting sites were searched.", "eV": {"r²SCAN+rVV10": -0.59, "HSE06-D3(BJ)": -0.86, "rev-vdW-DF2": -0.52, "RPBE": 1.11, "ωB97M-V": -0.66}, "agreement": "The slab's 4 methods with dispersion agree on the sign, and span 0.34 eV, or 58% of r²SCAN+rVV10's value. RPBE, without dispersion, has the opposite sign to r²SCAN+rVV10.", "zero_point_term_to_add_eV": {"r²SCAN+rVV10": -0.01}}, {"quantity": "reaction energy", "definition": "The energy of the products apart less that of the reactants apart. It's negative where the step releases energy. The surface after was relaxed from this path's end, and may not be in its lowest form.", "eV": {"r²SCAN+rVV10": -0.56, "HSE06-D3(BJ)": -0.79, "rev-vdW-DF2": -0.47, "RPBE": 0.84, "ωB97M-V": -0.71}, "agreement": "The slab's 4 methods with dispersion agree on the sign, and span 0.32 eV, or 57% of r²SCAN+rVV10's value. RPBE, without dispersion, has the opposite sign to r²SCAN+rVV10.", "zero_point_term_to_add_eV": {"r²SCAN+rVV10": -0.13}}, {"quantity": "reaction energy to the lowest product found", "definition": "The same equation's energy, to the lowest product of a separate search over sites and conformers, which a learned potential proposed and DFT relaxed. No path to that product was calculated. This case's series take this value. Its route or site, before it relaxed: at an OH bonded to two Al, with the proton of a neighbour, an OH bonded to two Al. In it O114 is bonded to Si155, Al110 and Al100; O128 is bonded to H151, Al109, Si155 and Al100; Si155 is bonded to O114, O121, O128, Cl162, Cl160 and Si157.", "eV": {"r²SCAN+rVV10": -0.92, "HSE06-D3(BJ)": -1.25, "rev-vdW-DF2": -0.88, "RPBE": 0.68, "ωB97M-V": -1.09}, "agreement": "The slab's 4 methods with dispersion agree on the sign, and span 0.37 eV, or 40% of r²SCAN+rVV10's value. RPBE, without dispersion, has the opposite sign to r²SCAN+rVV10."}, {"quantity": "reaction energy before anything leaves, with further reactions", "definition": "The energy of the path's end less that of the reactants apart. It isn't that of the equation as written, since other bonds have changed too (in the path's end, O131–H144 formed, and H144–Cl160 parted).", "eV": {"r²SCAN+rVV10": -1.27, "HSE06-D3(BJ)": -1.52, "rev-vdW-DF2": -1.12, "RPBE": 0.69, "ωB97M-V": -1.29}, "agreement": "The slab's 4 methods with dispersion agree on the sign, and span 0.40 eV, or 31% of r²SCAN+rVV10's value. RPBE, without dispersion, has the opposite sign to r²SCAN+rVV10.", "zero_point_term_to_add_eV": {"r²SCAN+rVV10": -0.06}}, {"quantity": "desorption energy of what leaves, with further reactions", "definition": "The energy of the products apart less that of the path's end. It includes the surface's relaxation afterwards, and no barrier to it was searched for. It isn't that of the equation as written, since other bonds have changed too (in the path's end, O131–H144 formed, and H144–Cl160 parted).", "eV": {"r²SCAN+rVV10": 0.72, "HSE06-D3(BJ)": 0.73, "rev-vdW-DF2": 0.65, "RPBE": 0.15, "ωB97M-V": 0.58}, "agreement": "The slab's 4 methods with dispersion agree on the sign, and span 0.15 eV, or 21% of r²SCAN+rVV10's value. RPBE, without dispersion, has the same sign as r²SCAN+rVV10.", "zero_point_term_to_add_eV": {"r²SCAN+rVV10": -0.06}}], "rate_constants": {"about": "log₁₀ of rates in s⁻¹ over one saddle at one site, by harmonic transition-state theory. Each takes its method's energies, and r²SCAN+rVV10's quantum vibrations of the atoms that the zero-point terms cover, with those under 50 cm⁻¹ raised to that. The spread is that of the methods with dispersion. It isn't the whole error, since tunnelling, other paths, anharmonic motion and the other atoms' entropy are left out. None is given where a barrier is too low for the theory, or from a molecule that the method binds by under 3kT. They haven't been checked against measurements, and aren't rates of growth or etching.", "tables": [{"of": "From the gas over saddle 1. It's for a free site and an ideal gas at 1 Torr, and holds while adsorbed molecules mostly desorb again. None is given where they would mostly fill the site. In RPBE another saddle or minimum gives a larger rise, so there the step is probably slower.", "rates": [{"celsius": 100, "log10_per_second": {"r²SCAN+rVV10": -3.1, "HSE06-D3(BJ)": -1.1, "rev-vdW-DF2": -3.6, "RPBE": -18.6, "ωB97M-V": -2.4}, "spread_in_decades": 2.5}, {"celsius": 200, "log10_per_second": {"r²SCAN+rVV10": -2.4, "HSE06-D3(BJ)": -0.9, "rev-vdW-DF2": -2.8, "RPBE": -14.7, "ωB97M-V": -1.9}, "spread_in_decades": 1.9}, {"celsius": 300, "log10_per_second": {"r²SCAN+rVV10": -2.0, "HSE06-D3(BJ)": -0.7, "rev-vdW-DF2": -2.3, "RPBE": -12.1, "ωB97M-V": -1.5}, "spread_in_decades": 1.6}, {"celsius": 400, "log10_per_second": {"r²SCAN+rVV10": -1.6, "HSE06-D3(BJ)": -0.5, "rev-vdW-DF2": -1.9, "RPBE": -10.3, "ωB97M-V": -1.3}, "spread_in_decades": 1.4}]}, {"of": "From the adsorbed complex over saddle 1. The molecule can desorb instead, so this doesn't rank gases by how readily they react. In RPBE another saddle or minimum gives a larger rise, so there the step is probably slower.", "rates": [{"celsius": 100, "log10_per_second": {"r²SCAN+rVV10": 2.3, "HSE06-D3(BJ)": 1.9, "rev-vdW-DF2": 2.9, "RPBE": null, "ωB97M-V": 2.1}, "spread_in_decades": 1.0}, {"celsius": 200, "log10_per_second": {"r²SCAN+rVV10": 4.4, "HSE06-D3(BJ)": 4.1, "rev-vdW-DF2": 4.9, "RPBE": null, "ωB97M-V": 4.2}, "spread_in_decades": 0.8}, {"celsius": 300, "log10_per_second": {"r²SCAN+rVV10": 5.8, "HSE06-D3(BJ)": 5.5, "rev-vdW-DF2": 6.2, "RPBE": null, "ωB97M-V": 5.6}, "spread_in_decades": 0.7}, {"celsius": 400, "log10_per_second": {"r²SCAN+rVV10": 6.7, "HSE06-D3(BJ)": 6.5, "rev-vdW-DF2": 7.1, "RPBE": null, "ωB97M-V": 6.6}, "spread_in_decades": 0.6}]}]}, "notes": ["Where two minima follow each other on the path, the saddle between them wasn't located. They can differ in conformation or in bonding."], "states": {"about": "All of these are r²SCAN+rVV10's, unless a key names another method. An atom's number is its place in the cell, and a bonded neighbour is any atom within about 1.3 times the sum of the covalent radii, which at a saddle can be a mere contact. Energies count from the surface before the step, with any arriving gas far away. An imaginary wavenumber is from DFT's curvature along a direction that the optimiser's model gave, so its size is a lower limit. Stiff vibrations are the harmonic ones above 1300 cm⁻¹, of the atoms around the reacting bonds alone. Bader's charges are left out where their basins were doubtful, and on a slab with covalent bonds between like atoms, where their signs can mislead. Löwdin's are on another scale, and are too positive by the electrons that their orbitals miss, as their mean shows. A slab's gap and edges are those of the whole thin slab at its k-points, surface states and underside included, so they aren't the material's own. Where a molecule has no bound empty level, its LUMO is a state of its box. The dipole is the whole cell's, and is positive where its positive end is on top.", "in_order": [{"state": "the surface before the step", "is": "a minimum", "lengths_Å": {"O124–H144": 0.96, "H151–O124": 2.08, "O128–H151": 0.97}, "stiff_vibrations_per_cm": [3613, 3894], "bonded_neighbours_Å": {"O124": "H144 0.96, Al110 1.82, Al103 1.93", "O128": "H151 0.97, Al109 1.82, Al100 1.93", "H144": "O124 0.96", "H151": "O128 0.97"}, "bader_charges_e": {"O124": -1.44, "O128": -1.5, "H144": 0.57, "H151": 0.62}, "loewdin_charges_e": {"O124": -0.73, "O128": -0.76, "H144": 0.4, "H151": 0.4, "mean of all atoms": 0.04}, "gap_eV": {"r²SCAN+rVV10": 5.0, "HSE06-D3(BJ)": 5.69}, "band_edges_from_the_vacuum_eV": {"r²SCAN+rVV10": {"highest_filled": -5.57, "lowest_empty": -0.57}, "HSE06-D3(BJ)": {"highest_filled": -6.32, "lowest_empty": -0.63}}, "dipole_e_Å": 0.84}, {"state": "the arriving gas", "is": "a molecule of Si₂Cl₆", "lengths_Å": {"Si155–Cl160": 2.03}, "bonded_neighbours_Å": {"Si155": "Cl162 2.03, Cl160 2.03, Cl161 2.03, Si157 2.33", "Cl160": "Si155 2.03"}, "bader_charges_e": {"Si155": 2.27, "Cl160": -0.76}, "loewdin_charges_e": {"Si155": 0.91, "Cl160": -0.2, "mean of all atoms": 0.08}, "homo_lumo_gap_eV": {"r²SCAN+rVV10": 6.07, "HSE06-D3(BJ)": 6.81}}, {"state": "the adsorbed complex", "is": "a minimum off the path, the lowest that was found with the gas whole, which may lie at another site", "energy_eV": -0.58, "lengths_Å": {"Si155–Cl160": 2.03, "Cl161–H141": 2.66, "Cl159–H143": 2.67}, "stiff_vibrations_per_cm": [3613, 3887], "bonded_neighbours_Å": {"H141": "O121 0.96", "H143": "O123 0.96", "Si155": "Cl162 2.03, Cl160 2.03, Cl161 2.04, Si157 2.36", "Cl159": "Si157 2.04", "Cl160": "Si155 2.03", "Cl161": "Si155 2.04"}, "bader_charges_e": {"H141": 0.57, "H143": 0.57, "Si155": 2.27, "Cl159": -0.75, "Cl160": -0.76, "Cl161": -0.76, "sum over the atoms from the gas": 0.01}, "loewdin_charges_e": {"H141": 0.38, "H143": 0.39, "Si155": 0.89, "Cl159": -0.18, "Cl160": -0.2, "Cl161": -0.18, "mean of all atoms": 0.04}, "gap_eV": {"r²SCAN+rVV10": 3.59, "HSE06-D3(BJ)": 4.61}, "dipole_e_Å": 0.82}, {"state": "the path's start", "is": "a minimum", "energy_eV": -0.48, "lengths_Å": {"H144–Cl160": 2.87, "Si155–O128": 3.74, "O124–H144": 0.96, "Si155–Cl160": 2.04, "H151–O124": 2.07, "O128–H151": 0.97}}, {"state": "saddle 1", "is": "a saddle", "energy_eV": 0.17, "lengths_Å": {"H144–Cl160": 2.52, "Si155–O128": 2.4, "O124–H144": 0.96, "Si155–Cl160": 2.07, "H151–O124": 2.22, "O128–H151": 0.98}, "angles_deg": {"O124–H144–Cl160": 123, "Si155–Cl160–H144": 112, "Cl160–Si155–O128": 84, "H151–O128–Si155": 100}, "imaginary_wavenumber_per_cm": 178, "stiff_vibrations_per_cm": [3504, 3896], "bonded_neighbours_Å": {"O124": "H144 0.96, Al110 1.81, Al103 1.91", "O128": "H151 0.98, Al109 1.91", "H144": "O124 0.96", "H151": "O128 0.98", "Si155": "Cl162 2.06, Cl160 2.07, Cl161 2.07, Si157 2.35", "Cl160": "Si155 2.07"}, "loewdin_charges_e": {"O124": -0.73, "O128": -0.73, "H144": 0.39, "H151": 0.39, "Si155": 0.91, "Cl160": -0.18, "mean of all atoms": 0.04}, "gap_eV": {"r²SCAN+rVV10": 4.03, "HSE06-D3(BJ)": 5.03}, "dipole_e_Å": -0.02, "other_bonds_since_the_reactants": "Al100–O128 parted"}, {"state": "intermediate 1", "is": "a minimum", "energy_eV": -0.16, "lengths_Å": {"H144–Cl160": 2.37, "Si155–O128": 1.77, "O124–H144": 0.96, "Si155–Cl160": 2.16, "H151–O124": 2.37, "O128–H151": 0.99}, "other_bonds_since_the_reactants": "Al100–O128 and Al109–O128 parted"}, {"state": "intermediate 2", "is": "a minimum", "energy_eV": -0.59, "lengths_Å": {"H144–Cl160": 2.5, "Si155–O128": 1.7, "O124–H144": 0.96, "Si155–Cl160": 2.27, "H151–O124": 2.33, "O128–H151": 1.02}, "stiff_vibrations_per_cm": [1375, 2848, 3827], "bonded_neighbours_Å": {"O124": "H144 0.96, Al110 1.80, Al103 1.89", "O128": "H151 1.02, Si155 1.70, Al109 2.09", "H144": "O124 0.96", "H151": "O128 1.02", "Si155": "O128 1.70, Cl161 2.10, Cl160 2.27, Cl162 2.28, Si157 2.37", "Cl160": "Si155 2.27"}, "bader_charges_e": {"O124": -1.47, "O128": -1.54, "H144": 0.59, "H151": 0.66, "Si155": 2.42, "Cl160": -0.74}, "loewdin_charges_e": {"O124": -0.74, "O128": -0.68, "H144": 0.39, "H151": 0.4, "Si155": 1.02, "Cl160": -0.34, "mean of all atoms": 0.04}, "gap_eV": {"r²SCAN+rVV10": 4.67, "HSE06-D3(BJ)": 5.52}, "dipole_e_Å": -0.32, "other_bonds_since_the_reactants": "Al100–O128 parted"}, {"state": "saddle 2", "is": "a saddle", "energy_eV": -0.29, "lengths_Å": {"H144–Cl160": 2.43, "Si155–O128": 1.68, "O124–H144": 0.97, "Si155–Cl160": 2.32, "H151–O124": 1.28, "O128–H151": 1.25}, "angles_deg": {"O124–H144–Cl160": 122, "Si155–Cl160–H144": 84, "Cl160–Si155–O128": 98, "H151–O128–Si155": 109}, "imaginary_wavenumber_per_cm": 1012, "stiff_vibrations_per_cm": [1669, 3696], "bonded_neighbours_Å": {"O124": "H144 0.97, Al110 1.89, Al103 2.16", "O128": "H151 1.25, Si155 1.68, Al109 2.08", "H144": "O124 0.97", "H151": "O128 1.25", "Si155": "O128 1.68, Cl161 2.11, Cl162 2.28, Cl160 2.32, Si157 2.38", "Cl160": "Si155 2.32"}, "bader_charges_e": {"O124": -1.38, "O128": -1.58, "H144": 0.6, "H151": 0.64, "Si155": 2.44, "Cl160": -0.74}, "loewdin_charges_e": {"O124": -0.63, "O128": -0.72, "H144": 0.4, "H151": 0.38, "Si155": 1.02, "Cl160": -0.36, "mean of all atoms": 0.04}, "gap_eV": {"r²SCAN+rVV10": 4.78, "HSE06-D3(BJ)": 5.53}, "dipole_e_Å": -0.43, "other_bonds_since_the_reactants": "Al100–O128 parted"}, {"state": "intermediate 3", "is": "a minimum", "energy_eV": -0.79, "lengths_Å": {"H144–Cl160": 1.81, "Si155–O128": 1.6, "O124–H144": 1.05, "Si155–Cl160": 3.11, "H151–O124": 1.0, "O128–H151": 2.38}, "stiff_vibrations_per_cm": [1630, 2308, 3144], "bonded_neighbours_Å": {"O124": "H151 1.00, H144 1.05, Al110 1.93, Al103 2.08", "O128": "Si155 1.60, Al109 1.89", "H144": "O124 1.05", "H151": "O124 1.00", "Si155": "O128 1.60, Cl161 2.08, Cl162 2.14, Si157 2.36", "Cl160": "none"}, "bader_charges_e": {"O124": -1.41, "O128": -1.66, "H144": 0.61, "H151": 0.66, "Si155": 2.42, "Cl160": -0.71}, "loewdin_charges_e": {"O124": -0.59, "O128": -0.79, "H144": 0.35, "H151": 0.41, "Si155": 1.06, "Cl160": -0.53, "mean of all atoms": 0.04}, "gap_eV": {"r²SCAN+rVV10": 4.85, "HSE06-D3(BJ)": 5.62}, "dipole_e_Å": -0.45, "other_bonds_since_the_reactants": "Al100–O128 parted"}, {"state": "saddle 3", "is": "a saddle", "energy_eV": -0.76, "lengths_Å": {"H144–Cl160": 1.65, "Si155–O128": 1.59, "O124–H144": 1.13, "Si155–Cl160": 3.56, "H151–O124": 0.99, "O128–H151": 2.37}, "angles_deg": {"O124–H144–Cl160": 169, "Si155–Cl160–H144": 72, "Cl160–Si155–O128": 94, "H151–O128–Si155": 103}, "imaginary_wavenumber_per_cm": 33, "stiff_vibrations_per_cm": [1467, 1540, 3293], "bonded_neighbours_Å": {"O124": "H151 0.99, H144 1.13, Al110 1.90, Al103 2.03", "O128": "Si155 1.59, Al109 1.89", "H144": "O124 1.13, Cl160 1.65", "H151": "O124 0.99", "Si155": "O128 1.59, Cl161 2.07, Cl162 2.12, Si157 2.37", "Cl160": "H144 1.65"}, "bader_charges_e": {"O124": -1.41, "O128": -1.66, "H144": 0.58, "H151": 0.65, "Si155": 2.45, "Cl160": -0.71}, "loewdin_charges_e": {"O124": -0.6, "O128": -0.79, "H144": 0.31, "H151": 0.41, "Si155": 1.07, "Cl160": -0.54, "mean of all atoms": 0.04}, "gap_eV": {"r²SCAN+rVV10": 4.49, "HSE06-D3(BJ)": 5.38}, "dipole_e_Å": -0.35, "other_bonds_since_the_reactants": "Al100–O128 parted"}, {"state": "intermediate 4", "is": "a minimum", "energy_eV": -1.01, "lengths_Å": {"H144–Cl160": 1.62, "Si155–O128": 1.61, "O124–H144": 1.15, "Si155–Cl160": 4.05, "H151–O124": 0.99, "O128–H151": 2.35}, "stiff_vibrations_per_cm": [1525, 3244], "bonded_neighbours_Å": {"O124": "H151 0.99, H144 1.15, Al110 1.88, Al103 2.04", "O128": "Si155 1.61, Al109 1.89, Al100 2.12", "H144": "O124 1.15, Cl160 1.62", "H151": "O124 0.99", "Si155": "O128 1.61, Cl161 2.07, Cl162 2.09, Si157 2.38", "Cl160": "H144 1.62"}, "bader_charges_e": {"O124": -1.42, "O128": -1.67, "H144": 0.57, "H151": 0.65, "Si155": 2.4, "Cl160": -0.69}, "loewdin_charges_e": {"O124": -0.61, "O128": -0.77, "H144": 0.31, "H151": 0.4, "Si155": 1.07, "Cl160": -0.51, "mean of all atoms": 0.04}, "gap_eV": {"r²SCAN+rVV10": 4.51, "HSE06-D3(BJ)": 5.39}, "dipole_e_Å": -0.45}, {"state": "saddle 4", "is": "a saddle", "energy_eV": -0.95, "lengths_Å": {"H144–Cl160": 1.31, "Si155–O128": 1.6, "O124–H144": 2.06, "Si155–Cl160": 4.52, "H151–O124": 0.97, "O128–H151": 2.33}, "angles_deg": {"O124–H144–Cl160": 160, "Si155–Cl160–H144": 52, "Cl160–Si155–O128": 104, "H151–O128–Si155": 95}, "imaginary_wavenumber_per_cm": 228, "stiff_vibrations_per_cm": [2627, 3579], "bonded_neighbours_Å": {"O124": "H151 0.97, Al110 1.82, Al103 1.93", "O128": "Si155 1.60, Al109 1.89, Al100 2.13", "H144": "Cl160 1.31", "H151": "O124 0.97", "Si155": "O128 1.60, Cl161 2.08, Cl162 2.09, Si157 2.36", "Cl160": "H144 1.31"}, "bader_charges_e": {"O124": -1.48, "O128": -1.67, "H144": 0.38, "H151": 0.62, "Si155": 2.41, "Cl160": -0.4}, "loewdin_charges_e": {"O124": -0.74, "O128": -0.77, "H144": 0.26, "H151": 0.39, "Si155": 1.07, "Cl160": -0.22, "mean of all atoms": 0.04}, "gap_eV": {"r²SCAN+rVV10": 5.05, "HSE06-D3(BJ)": 6.1}, "dipole_e_Å": -0.12}, {"state": "the path's end", "is": "a minimum", "energy_eV": -1.27, "lengths_Å": {"H144–Cl160": 1.62, "Si155–O128": 1.61, "O124–H144": 2.75, "Si155–Cl160": 5.46, "H151–O124": 0.97, "O128–H151": 2.33}, "stiff_vibrations_per_cm": [1497, 3623], "bonded_neighbours_Å": {"O124": "H151 0.97, Al110 1.81, Al103 1.88", "O128": "Si155 1.61, Al109 1.88, Al100 2.13", "H144": "O131 1.14, Cl160 1.62", "H151": "O124 0.97", "Si155": "O128 1.61, Cl162 2.08, Cl161 2.09, Si157 2.35", "Cl160": "H144 1.62"}, "bader_charges_e": {"O124": -1.5, "O128": -1.67, "H144": 0.57, "H151": 0.62, "Si155": 2.37, "Cl160": -0.71}, "loewdin_charges_e": {"O124": -0.75, "O128": -0.77, "H144": 0.31, "H151": 0.39, "Si155": 1.07, "Cl160": -0.54, "mean of all atoms": 0.04}, "gap_eV": {"r²SCAN+rVV10": 5.06, "HSE06-D3(BJ)": 5.77}, "dipole_e_Å": -0.52, "other_bonds_since_the_reactants": "O131–H144 formed"}, {"state": "the surface after the step", "is": "a minimum", "lengths_Å": {"Si155–O128": 1.6, "H151–O124": 0.97, "O128–H151": 2.31}, "stiff_vibrations_per_cm": [3622], "bonded_neighbours_Å": {"O124": "H151 0.97, Al110 1.80, Al103 1.89", "O128": "Si155 1.60, Al109 1.89, Al100 2.13", "H151": "O124 0.97", "Si155": "O128 1.60, Cl162 2.09, Cl161 2.09, Si157 2.36"}, "bader_charges_e": {"O124": -1.5, "O128": -1.67, "H151": 0.62, "Si155": 2.41}, "loewdin_charges_e": {"O124": -0.75, "O128": -0.77, "H151": 0.39, "Si155": 1.08, "mean of all atoms": 0.04}, "gap_eV": {"r²SCAN+rVV10": 5.01, "HSE06-D3(BJ)": 6.02}, "band_edges_from_the_vacuum_eV": {"r²SCAN+rVV10": {"highest_filled": -6.63, "lowest_empty": -1.62}, "HSE06-D3(BJ)": {"highest_filled": -7.4, "lowest_empty": -1.38}}, "dipole_e_Å": 0.04}, {"state": "the leaving gas", "is": "a molecule of HCl", "lengths_Å": {"H144–Cl160": 1.28}, "stiff_vibrations_per_cm": [2971], "bonded_neighbours_Å": {"H144": "Cl160 1.28", "Cl160": "H144 1.28"}, "bader_charges_e": {"H144": 0.29, "Cl160": -0.29}, "loewdin_charges_e": {"H144": 0.28, "Cl160": -0.19, "mean of all atoms": 0.05}, "homo_lumo_gap_eV": {"r²SCAN+rVV10": 7.77, "HSE06-D3(BJ)": 8.29}}]}, "structures": {"about": "Positions in Å of the reacting groups and the atoms that hold them, with the vacuum along +z. The slab is periodic in its plane, so two bonded atoms may be printed a cell apart. The minima and saddles are r²SCAN+rVV10's.", "the path's start": "Al100 1.80 5.19 11.39; Al103 5.39 8.30 11.39; Al109 3.57 3.13 11.72; Al110 2.67 7.80 11.72; O124 4.22 7.32 12.56; O128 3.17 4.65 12.64; O131 6.76 7.76 12.63; H144 4.39 7.55 13.47; H151 3.93 5.27 12.64; Si155 3.31 4.56 16.37; Cl156 1.40 5.22 19.30; Si157 3.22 4.54 18.69; Cl158 3.48 2.63 19.35; Cl159 4.68 5.73 19.45; Cl160 3.02 6.48 15.75; Cl161 5.16 3.91 15.81; Cl162 1.87 3.34 15.64", "saddle 1": "Al100 1.72 5.22 11.31; Al103 5.40 8.29 11.38; Al109 3.59 3.13 11.79; Al110 2.70 7.78 11.72; O124 4.24 7.31 12.53; O128 3.32 4.51 13.08; O131 6.77 7.76 12.62; H144 4.41 7.50 13.45; H151 4.06 5.14 12.94; Si155 3.29 4.46 15.48; Cl156 1.41 5.15 18.51; Si157 3.21 4.44 17.83; Cl158 3.44 2.53 18.55; Cl159 4.70 5.60 18.63; Cl160 3.03 6.51 15.32; Cl161 5.22 3.72 15.38; Cl162 1.66 3.21 15.24", "saddle 2": "Al100 1.66 5.23 11.28; Al103 5.44 8.27 11.35; Al109 3.62 3.16 11.77; Al110 2.66 7.78 11.69; O124 4.16 7.08 12.63; O128 3.45 4.73 13.13; O131 6.75 7.74 12.61; H144 4.23 7.41 13.54; H151 3.92 5.85 12.82; Si155 3.41 4.61 14.80; Cl156 -0.24 5.08 15.59; Si157 1.46 3.95 15.98; Cl158 0.77 2.03 15.68; Cl159 1.92 4.16 17.95; Cl160 2.65 6.76 15.27; Cl161 5.26 5.25 15.60; Cl162 4.07 2.47 15.24", "saddle 3": "Al100 1.70 5.21 11.34; Al103 5.44 8.32 11.36; Al109 3.58 3.11 11.79; Al110 2.68 7.78 11.68; O124 4.25 7.27 12.62; O128 3.27 4.43 13.11; O131 6.78 7.77 12.58; H144 4.08 7.53 13.70; H151 4.58 6.34 12.61; Si155 3.40 4.30 14.69; Cl156 0.37 6.52 15.56; Si157 1.59 4.95 16.07; Cl158 0.28 3.34 15.99; Cl159 2.25 5.18 17.96; Cl160 3.54 7.82 15.23; Cl161 5.19 4.96 15.49; Cl162 3.52 2.31 15.37", "saddle 4": "Al100 1.73 5.21 11.41; Al103 5.43 8.32 11.39; Al109 3.58 3.12 11.74; Al110 2.78 7.77 11.74; O124 4.31 7.35 12.63; O128 3.15 4.58 12.86; O131 6.81 7.78 12.56; H144 5.44 7.71 14.31; H151 4.57 6.42 12.60; Si155 3.07 4.68 14.46; Cl156 2.25 8.33 15.46; Si157 1.96 6.35 15.70; Cl158 -0.07 6.01 15.51; Cl159 2.45 5.90 17.63; Cl160 5.79 8.14 15.50; Cl161 4.94 4.52 15.36; Cl162 2.06 3.08 15.34", "the path's end": "Al100 1.74 5.21 11.41; Al103 5.39 8.33 11.34; Al109 3.58 3.12 11.76; Al110 2.78 7.77 11.74; O124 4.34 7.37 12.57; O128 3.17 4.59 12.86; O131 6.91 7.82 12.56; H144 6.77 8.00 13.67; H151 4.58 6.43 12.59; Si155 3.11 4.72 14.46; Cl156 3.14 8.36 15.49; Si157 2.29 6.54 15.70; Cl158 0.24 6.70 15.48; Cl159 2.60 5.96 17.63; Cl160 6.87 8.62 15.17; Cl161 4.97 4.37 15.34; Cl162 1.92 3.24 15.32"}, "notes_on_the_results": {"doubts": ["By the path's end, O131–H144 formed, and H144–Cl160 parted too. The equation doesn't show that, and the energies include it."]}, "run_times": ["search for the step's paths with the learned potential PET-MAD and D3(BJ) (162 atoms): 6,956 s on 16 vCPUs (Intel Xeon).", "first guesses at the step's saddles with the learned potential PET-MAD and D3(BJ) (162 atoms): 556 s on 16 vCPUs (AMD EPYC).", "searches for saddles and their ends with a learned potential, and not DFT, 3 runs (162 atoms): 22 to 497 s each on one shared H100.", "turning groups about their bonds, with no energies: 2 s on 4 vCPUs (Intel Xeon).", "relaxations with a learned potential, and not DFT, 2 runs (160 to 162 atoms): 24 to 45 s each on one shared H100.", "checks of the proposed structures with the learned potential PET-MAD and D3(BJ), 2 runs (162 atoms): 34 to 231 s each on 8 vCPUs (AMD EPYC, Intel Xeon).", "r²SCAN+rVV10 relaxation in our DFT code, with the learned potential PET-MAD choosing the steps, 10 runs (154 to 162 atoms): 34 to 79 s each on 16 vCPUs (AMD EPYC, Intel Xeon).", "r²SCAN+rVV10 single point in our DFT code, with a search for lower electronic states, 20 runs (154 to 162 atoms): 51 to 104 s each on 16 vCPUs (AMD EPYC, Intel Xeon).", "r²SCAN+rVV10 relaxation of a molecule in our DFT code, with the learned potential PET-MAD choosing the steps, 2 runs (2 to 8 atoms): 18 to 26 s each on 8 vCPUs (AMD EPYC).", "r²SCAN+rVV10 single point of a molecule in our DFT code, with a search for lower electronic states, 2 runs (2 to 8 atoms): 20 to 25 s each on 8 vCPUs (AMD EPYC).", "r²SCAN+rVV10 search for saddles and their ends in our DFT code, with the learned potential PET-MAD choosing the steps (162 atoms): 2,178 s on 16 vCPUs (AMD EPYC).", "search for the lowest product with the learned potential PET-MAD and D3(BJ) (162 atoms): 527 s on 16 vCPUs (Intel Xeon).", "rev-vdW-DF2 single point in our DFT code, with a search for lower electronic states, 2 runs (154 to 160 atoms): 34 to 61 s each on 16 vCPUs (AMD EPYC).", "RPBE single point in our DFT code, with a search for lower electronic states, 2 runs (154 to 160 atoms): 23 to 41 s each on 16 vCPUs (AMD EPYC).", "HSE06-D3(BJ) single point in our DFT code, with a search for lower electronic states, 2 runs (154 to 160 atoms): 17 to 18 s each on one H200.", "ωB97M-V single point in our DFT code, with a search for lower electronic states, 2 runs (154 to 160 atoms): 27 to 31 s each on one H200.", "rev-vdW-DF2 single point of a molecule in our DFT code, with a search for lower electronic states, 2 runs (2 to 8 atoms): 16 to 36 s each on 8 vCPUs (AMD EPYC, Intel Xeon).", "RPBE single point of a molecule in our DFT code, with a search for lower electronic states, 2 runs (2 to 8 atoms): 9 to 17 s each on 8 vCPUs (AMD EPYC, Intel Xeon).", "HSE06-D3(BJ) single point of a molecule in our DFT code, with a search for lower electronic states (8 atoms): 10 s on one H200.", "ωB97M-V single point of a molecule in our DFT code, with a search for lower electronic states (8 atoms): 16 s on one H200.", "HSE06-D3(BJ) single point of a molecule in our DFT code, with a search for lower electronic states (2 atoms): 18 s on 8 vCPUs (AMD EPYC).", "ωB97M-V single point of a molecule in our DFT code, with a search for lower electronic states (2 atoms): 38 s on 8 vCPUs (AMD EPYC).", "rev-vdW-DF2 single points on 10 structures in our DFT code, with a search for lower electronic states (162 atoms): 797 s on 16 vCPUs (AMD EPYC).", "RPBE single points on 10 structures in our DFT code, with a search for lower electronic states (162 atoms): 413 s on 16 vCPUs (Intel Xeon).", "HSE06-D3(BJ) single points on 10 structures in our DFT code, with a search for lower electronic states (162 atoms): 2,174 s on 16 vCPUs (AMD EPYC).", "ωB97M-V single points on 10 structures in our DFT code, with a search for lower electronic states (162 atoms): 12,513 s on 16 vCPUs (Intel Xeon).", "r²SCAN+rVV10 force constants by finite differences in our DFT code, 11 runs (154 to 162 atoms): 310 to 2,012 s each on 16 vCPUs (AMD EPYC, Intel Xeon).", "r²SCAN+rVV10 force constants by finite differences in our DFT code, 2 runs (2 to 8 atoms): 31 to 246 s each on 8 vCPUs (AMD EPYC, Intel Xeon)."]}